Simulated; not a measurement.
{"formula": "RbKCdF4", "space_group": "I4mm", "property": "electric field gradients and quadrupole couplings", "method": {"name": "r²SCAN", "program": "dft", "known_error": "In our tests on 74 crystals, 83 quadrupole couplings of various elements lay typically 10% from the measured ones, and within 25% four times in five, though small ones can be far off."}, "notes": ["The gradients are for atoms at rest. Vzz is the tensor's principal value of largest size. A coupling is the size of eQVzz/h, for the isotope's tabulated quadrupole moment Q (Stone, IAEA, INDC(NDS)-0833, 2021). A site's number counts its element's sites in the structure's order.", "The remaining notes are on the crystal's structure and ground state.", "The gap of a halide in r²SCAN is typically 25 to 35% too narrow, by our tests."], "structure": {"cell": {"a": 4.391, "c": 13.595}, "sites": [["Rb", "2a", 0, 0, 0], ["K", "2a", 0, 0, 0.2884], ["Cd", "2a", 0, 0, 0.6442], ["F", "2a", 0, 0, 0.4811], ["F", "2a", 0, 0, 0.8057], ["F", "4b", 0, 0.5, 0.1489]], "relaxed_in": "r²SCAN", "starting_structure": "a calculated one from the Alexandria database"}, "values": {"sites": {"Rb": {"Vzz_1e21_V_per_m2": -3.78, "asymmetry": 0.0, "isotope": "87Rb", "quadrupole_coupling_size_MHz": 12.2, "highest_NQR_line_MHz": 6.11}, "K": {"Vzz_1e21_V_per_m2": -1.31, "asymmetry": 0.0, "Vzz_axis": "along c (towards a neighbouring F)", "isotope": "39K", "quadrupole_coupling_size_MHz": 1.9, "highest_NQR_line_MHz": 0.951}, "Cd": {"Vzz_1e21_V_per_m2": -2.79, "asymmetry": 0.0}, "F1": {"Vzz_1e21_V_per_m2": 4.48, "asymmetry": 0.0}, "F2": {"Vzz_1e21_V_per_m2": 3.56, "asymmetry": 0.0}, "F3": {"Vzz_1e21_V_per_m2": 7.17, "asymmetry": 0.1}}}, "ground_state": {"method": "r²SCAN", "program": "dft", "energy_above_hull_meV_per_atom": 20, "magnetic_order": "none"}, "run_times": {"this_property": ["r²SCAN single point with electric field gradients (7 atoms, 288 k-points): 14 s on 4 vCPUs (Intel Xeon)."]}}